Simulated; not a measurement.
{"material": "A free film of polar orthorhombic (Pca2₁) Hf0.5Zr0.5O2 with (101) faces, 8 layers of cations thick, in a 1×2 cell, at its crystal's own lattice, with 1 × (F⁻ added on the polarisation's positive face and O replaced by F on its negative one) in the cell", "series": ["A free film of polar orthorhombic (Pca2₁) Hf0.5Zr0.5O2 with (101) faces, 8 layers of cations thick, in a 1×2 cell, at its crystal's own lattice. What changes is what cancels the polarisation's bound charge.", "A free film of a compound in the phase polar orthorhombic (Pca2₁) with (101) faces, 8 layers of cations thick, in a 1×2 cell, at its crystal's own lattice, with 1 × (F⁻ added on the polarisation's positive face and O replaced by F on its negative one) in the cell. What changes is the compound.", "A free film of polar orthorhombic (Pca2₁) Hf0.5Zr0.5O2 with (101) faces, 8 layers of cations thick, in a 1×2 cell, at its crystal's own lattice, with n × (F⁻ added on the polarisation's positive face and O replaced by F on its negative one) in the cell. What changes is the number n."], "method": "Plane-wave PAW DFT in VASP 6.6.1, with static nuclei and a 600 eV cutoff, on a neutral periodic film of Zr16Hf16O63F2 with 14 Å of vacuum and a dipole correction. It was cut from the crystal's r²SCAN+rVV10 structure (indexed on a cell of 5.248, 5.039 and 5.061 Å at 90.0°, 90.2° and 90.0°), with a face of 5.039 × 14.608 Å at 90.0°. Hf and Zr fill alternate planes, which cross the film. Energies are on a 2×1 k-mesh that is shifted off Γ. Levels are on a 2×1 one with Γ, which can miss a band's edge, and so are HSE06's energies, as differences from r²SCAN+rVV10's. One-shot HSE06 is HSE06's energy and levels on r²SCAN+rVV10's orbitals, without self-consistency. There is no vibrational energy, substrate or electrode. The learned potential PET-MAD, with an electrostatic term of ours, relaxed 768 arrangements of a face on 1 cut of the crystal, with the inside held, and then 48 whole films. It also relaxed 3 starts made from the forms that like films take at another thickness or strain, in a smaller cell or in a like compound, or from its own with Hf and Zr exchanged. With steps from PET-MAD, r²SCAN+rVV10 relaxed 4 structures, and this is the lowest that keeps the phase. The others ended +0.00, +0.05 and +0.07 eV from it. No larger cell was searched, and no other phase unless this film or a like one fell into it. Its cations were cut only as they can be in the face's smallest cell. Every atom was free, with no symmetry. The other functionals' values are single points on that structure and on its crystal's. By our own marks, a film keeps its phase if at most a twentieth of its middle layers' bonds break, as few are new, and as vectors they lie within 0.35 Å of the crystal's on average. A bond that moves by over 1.2 Å counts as broken.", "known_errors": ["We have no measured energy for this sort of ending.", "The crystals' ionisation energies in HSE06, one-shot or self-consistent, against 9 from photoemission on oxides and GaN: 7% off on average (our mark is 10%), and 3 are too large in size; the changes between them are 71% off (mark 50%), and 24 of 27 go the right way. This missed our marks.", "A search with twice the effort, from another seed, found a lower form, by over 0.02 J/m², in 3 of 34 films with an ending or moved ions that keep their phase. The largest gain was 0.09 J/m², or 8% of their mean surface energy.", "The records give the forms so found, but a film with no such start may have missed as much.", "In PBEsol, Quantum ESPRESSO's energies for each area differ from VASP's by 1.1% on average, in 82 of our bare films.", "On average over the 306 of our bare Hf0.5Zr0.5O2 films that had both, one-shot HSE06 differs from self-consistent HSE06 by 0.2% in the energy for each area, +0.05 eV (+0.6%) in the ionisation energy and +0.13 eV (+2.4%) in the gap."], "doubts": ["Some of these results are doubtful; see the notes after them."], "thickness_at_the_crystal's_density_nm": 1.45, "r²SCAN+rVV10_phase": "Of the 162 bonds that its middle has as cut, it has broken 0, and it has made 2 new. As vectors they lie 0.14 Å from the crystal's. The coordination there is 6.8. So it keeps its phase.", "energies": {"about": "The film's energy over that of its crystal and the gases, for the area of its two faces, so it's their mean. The cell takes up 2 HF and gives off 1 H2O, as free molecules at 0 K.", "excess_energy_J_per_m2": {"r²SCAN+rVV10": 1.687, "r²SCAN": 1.437, "PBEsol": 1.345, "LDA": 1.551, "one-shot HSE06": 1.306, "spread_as_percent_of_the_main_value": 23}, "the_compound's_usual_phase": "monoclinic (P2₁/c)", "the_film's_energy_over_that_phase's_crystal_and_the_gases_meV_per_cation": {"r²SCAN+rVV10": 523.2, "r²SCAN": 467.3, "PBEsol": 441.3, "LDA": 488.8, "one-shot HSE06": 441.3}, "its_own_crystal's_part_of_that_meV_per_cation": {"r²SCAN+rVV10": 38.7, "r²SCAN": 54.6, "PBEsol": 55.2, "LDA": 43.3, "one-shot HSE06": 66.1}, "energy_of_the_change_from_the_bare_film_eV": {"for": "each pair of charges", "r²SCAN+rVV10": -4.775, "r²SCAN": -4.72, "PBEsol": -4.476, "LDA": -4.634, "one-shot HSE06": -4.563, "methods_agree_on_the_sign": "yes"}}, "r²SCAN+rVV10_stress": {"about": "The film's stress beyond its crystal's, as the mean of its two faces. It's positive where a face would shrink, and x is along the cell's first axis.", "excess_stress_N_per_m": {"xx": -2.48, "yy": 2.45, "xy": -0.02}}, "r²SCAN+rVV10_polarisation": {"the_crystal's_bound_charge_by_formal_charges": "1.73 e on each face of the cell (38 μC/cm²), positive on the bottom", "opposite_charge_of_the_moved_ions_e": 1, "cations'_mean_shift_against_the_anions_along_x_y_and_the_normal_A": {"in_the_crystal": [0.0, -0.211, -0.197], "in_the_film's_middle": [-0.007, -0.192, -0.138]}, "about_that_shift": "The film's is the crystal's, plus the mean change in each middle cation's offset from the centre of the 8 anions that are its nearest in the unstrained crystal.", "that_shift_in_the_middle_along_the_crystal's_as_percent_of_it": 81}, "levels_eV": {"the_top's_vacuum_over_the_bottom's": {"r²SCAN+rVV10": 0.55, "r²SCAN": 0.55, "PBEsol": 0.52, "LDA": 0.52}, "about_the_edges": "Against the vacuum beside each face. The film's own edges are its last filled and first empty levels, wherever in the film they lie. The crystal's edges are those of the bulk, placed by the mean potential at the middle layers' cations, so they leave out surface states and confinement.", "the_film's_own_edges": {"r²SCAN+rVV10": {"top": {"ionisation_energy": 7.0, "electron_affinity": 3.49}, "bottom": {"ionisation_energy": 6.45, "electron_affinity": 2.95}, "gap": 3.5}, "one-shot HSE06": {"top": {"ionisation_energy": 7.75, "electron_affinity": 3.09}, "bottom": {"ionisation_energy": 7.21, "electron_affinity": 2.55}, "gap": 4.66}}, "the_crystal's_edges": {"r²SCAN+rVV10": {"top": {"ionisation_energy": 7.65, "electron_affinity": 3.15}, "bottom": {"ionisation_energy": 7.1, "electron_affinity": 2.6}, "gap": 4.5}, "one-shot HSE06": {"top": {"ionisation_energy": 8.4, "electron_affinity": 2.68}, "bottom": {"ionisation_energy": 7.85, "electron_affinity": 2.13}, "gap": 5.72}}, "change_in_the_crystal's_ionisation_energy_from_the_bare_film_as_the_faces'_mean": {"r²SCAN+rVV10": 0.72, "one-shot HSE06": 0.72, "methods_agree_on_the_sign": "yes"}}, "r²SCAN+rVV10_structure": {"about": "Coordinations are Hoppe's effective ones, with their weighted bond lengths. An anion's charge is Bader's, with its hydrogens'. A face's anions are those down to 1.2 Å under its outer layer of cations.", "space_group_within_0.05_A": "P1", "its_cut_leaves_two_like_faces": false, "the_crystal": {"coordination": 6.8, "bond_A": 2.139, "bader_charge_e": 2.67, "anions": ["8 O on 3 cations at 2.11 Å, -1.33 e", "8 O on 4 cations at 2.18 Å, -1.34 e"]}, "layers_of_cations_from_the_top": {"coordination": [5.2, 6.4, 6.8, 6.7, 6.8, 6.8, 6.5, 5.4], "bond_A": [2.072, 2.129, 2.138, 2.134, 2.136, 2.136, 2.125, 2.071], "bader_charge_e": [2.61, 2.67, 2.67, 2.67, 2.67, 2.67, 2.65, 2.61]}, "spacings_between_them_A": [1.629, 1.928, 1.801, 1.847, 1.772, 1.991, 1.401], "their_changes_from_the_crystal's_percent": [-10.4, 6.0, -0.9, 1.6, -2.6, 9.5, -23.0], "each_face's_anions_and_any_foreign_ones_inside": {"top": ["1 F on 1 cation at 1.91 Å, -0.71 e", "2 O on 2 cations at 2.00 Å, -1.25 e", "7 O on 3 cations at 2.12 Å, -1.31 e"], "bottom": ["1 F on 1 cation at 1.92 Å, -0.71 e", "2 O on 2 cations at 1.99 Å, -1.23 e", "6 O on 3 cations at 2.12 Å, -1.31 e"]}, "cell_A": [[5.039, 0.0, 0.0], [0.0, 14.608, 0.0], [0.0, 0.0, 30.3]], "fractional_positions": {"F": "0.8121 0.6146 0.7698; 0.1462 0.0231 0.2302", "O": "0.8567 0.9883 0.7357; 0.4750 0.7526 0.7143; 0.5640 0.2352 0.7109; 0.0671 0.3054 0.7076; 0.5640 0.5022 0.7034; 0.9551 0.7710 0.7020; 0.4271 0.0011 0.7001; 0.0641 0.6073 0.6763; 0.0338 0.1167 0.6715; 0.4604 0.3643 0.6483; 0.9067 0.9243 0.6469; 0.4314 0.8657 0.6467; 0.5249 0.6371 0.6457; 0.9454 0.4228 0.6456; 0.5099 0.1283 0.6435; 0.9382 0.2483 0.6130; 0.9412 0.7474 0.6107; 0.5445 0.4973 0.5910; 0.5298 0.9959 0.5880; 0.0736 0.5561 0.5867; 0.0544 0.0556 0.5832; 0.4705 0.2585 0.5830; 0.4721 0.7576 0.5818; 0.0564 0.8785 0.5518; 0.0610 0.3777 0.5514; 0.4661 0.6244 0.5289; 0.4593 0.1251 0.5280; 0.5371 0.3887 0.5250; 0.9334 0.6839 0.5245; 0.9282 0.1862 0.5241; 0.5308 0.8879 0.5233; 0.9473 0.5071 0.4904; 0.9347 0.0076 0.4899; 0.5365 0.2553 0.4689; 0.5346 0.7548 0.4687; 0.4662 0.5155 0.4657; 0.0652 0.3144 0.4638; 0.4562 0.0161 0.4635; 0.0618 0.8148 0.4634; 0.0636 0.6389 0.4323; 0.0585 0.1387 0.4301; 0.4602 0.3859 0.4092; 0.4548 0.8847 0.4077; 0.5448 0.6419 0.4049; 0.5419 0.1431 0.4039; 0.9301 0.4416 0.4034; 0.9262 0.9426 0.4026; 0.9912 0.2705 0.3616; 0.9860 0.7671 0.3612; 0.4872 0.2710 0.3497; 0.5320 0.5130 0.3489; 0.4866 0.7674 0.3487; 0.0592 0.5695 0.3471; 0.5270 0.0138 0.3468; 0.0461 0.0674 0.3422; 0.0028 0.9017 0.3034; 0.9985 0.4099 0.3019; 0.4136 0.1455 0.2905; 0.4292 0.6390 0.2880; 0.4809 0.3936 0.2878; 0.4822 0.8899 0.2876; 0.8940 0.2133 0.2834; 0.9197 0.6968 0.2823", "Hf": "0.7316 0.6445 0.7097; 0.7020 0.1021 0.7053; 0.2457 0.2402 0.6574; 0.2404 0.7407 0.6573; 0.7366 0.3679 0.5906; 0.7228 0.8668 0.5904; 0.2664 0.4985 0.5326; 0.2626 0.9976 0.5298; 0.7302 0.6264 0.4710; 0.7282 0.1262 0.4698; 0.2768 0.7530 0.4121; 0.2776 0.2544 0.4120; 0.7268 0.3852 0.3489; 0.7140 0.8879 0.3482; 0.2774 0.5121 0.2978; 0.2624 0.0096 0.2901", "Zr": "0.6999 0.8824 0.7038; 0.7287 0.3692 0.6992; 0.2876 0.5063 0.6471; 0.2469 0.0021 0.6412; 0.7356 0.6358 0.5842; 0.7244 0.1358 0.5833; 0.2614 0.7638 0.5241; 0.2630 0.2635 0.5240; 0.7348 0.3934 0.4637; 0.7307 0.8939 0.4623; 0.2590 0.5221 0.4066; 0.2562 0.0234 0.4022; 0.7297 0.6503 0.3367; 0.7213 0.1504 0.3362; 0.2126 0.7778 0.2991; 0.2189 0.2759 0.2981"}}, "notes_on_the_results": {"doubts": ["By formal charges, the crystal's polarisation and any moved ions leave over 11 μC/cm² on each face. So its energy and stress include those of the field and the changed polarisation throughout it, and aren't its faces' own.", "The bare film that its change counts from is only metastable, 0.21 J/m² over one that has left the phase, in r²SCAN+rVV10."]}, "run_times": ["a crystal's r²SCAN+rVV10 relaxation in VASP, with steps from PET-MAD, 5 runs (12 to 24 atoms): 246 to 776 s each on 16 vCPUs (AMD EPYC, Intel Xeon).", "a search of the faces with the learned potential PET-MAD, 5 runs (48 to 97 atoms): 270 to 1,027 s each on 16 vCPUs (AMD EPYC, Intel Xeon).", "a film's r²SCAN+rVV10 relaxation in VASP, with steps from PET-MAD, 5 runs (97 atoms): 1,340 to 2,334 s each on 32 vCPUs (AMD EPYC, Intel Xeon).", "relaxations with the learned potential PET-MAD, 6 runs (48 to 97 atoms): 37 to 87 s each on 8 vCPUs (AMD EPYC, Intel Xeon).", "a film's single points in VASP, in r²SCAN+rVV10, r²SCAN, PBEsol and the LDA, with Bader's charges by critic2 (97 atoms): 2,806 s on 32 vCPUs (Intel Xeon).", "a film's one-shot HSE06 single point in VASP, after one in r²SCAN+rVV10 (97 atoms): 1,664 s on 32 vCPUs (AMD EPYC).", "a crystal's single points in VASP, in r²SCAN+rVV10, r²SCAN, PBEsol and the LDA, with Bader's charges by critic2, 3 runs (12 to 24 atoms): 169 to 322 s each on 16 vCPUs (AMD EPYC).", "a crystal's one-shot HSE06 single point in VASP, after one in r²SCAN+rVV10 (24 atoms): 235 s on 16 vCPUs (AMD EPYC).", "a crystal's one-shot HSE06 single point in VASP, after one in r²SCAN+rVV10, 3 runs (12 atoms): 174 to 288 s each on 8 vCPUs (AMD EPYC).", "a film's r²SCAN+rVV10 relaxation in VASP, with steps from PET-MAD, 5 runs (48 atoms): 386 to 1,364 s each on 16 vCPUs (AMD EPYC, Intel Xeon).", "a film's single points in VASP, in r²SCAN+rVV10, r²SCAN, PBEsol and the LDA, with Bader's charges by critic2 (48 atoms): 1,227 s on 16 vCPUs (AMD EPYC).", "a film's one-shot HSE06 single point in VASP, after one in r²SCAN+rVV10 (48 atoms): 612 s on 16 vCPUs (AMD EPYC).", "a film's HSE06 single point in VASP, after one in r²SCAN+rVV10 (48 atoms): 5,408 s on 32 vCPUs (Intel Xeon).", "a crystal's single points in VASP, in r²SCAN+rVV10, r²SCAN, PBEsol and the LDA, with Bader's charges by critic2 (12 atoms): 143 s on 8 vCPUs (Intel Xeon).", "a crystal's HSE06 single point in VASP, after one in r²SCAN+rVV10 (12 atoms): 976 s on 32 vCPUs (AMD EPYC).", "a molecule's r²SCAN+rVV10 relaxation in VASP, and its single points in the other functionals, 2 runs (2 to 3 atoms): 457 to 496 s each on 16 vCPUs (AMD EPYC)."]}